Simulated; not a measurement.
{"formula": "La2Rh4SnSb3", "space_group": "P-4m2", "property": "electric field gradients and quadrupole couplings", "method": {"name": "r²SCAN", "program": "dft", "known_error": "In our tests on 74 crystals, none a known magnet or with a U, 83 quadrupole couplings lay typically 10% from the measured ones, but small ones can be far off, and in four salts with nearly degenerate d orbitals Fe's Mössbauer splittings were mostly 1.6 to 3 times too large."}, "notes": ["The gradients are for atoms at rest. Vzz is the tensor's principal value of largest size. A coupling is the size of eQVzz/h, for the isotope's tabulated quadrupole moment Q (Stone, IAEA, INDC(NDS)-0833, 2021). A site's number counts its element's sites in the structure's order.", "Spin–orbit coupling is left out, which can move the gradients at and beside Sn and Sb. In our tests it moved some heavy elements' by next to nothing, and Bi's in Bi₂Se₃ by over half.", "The gradients are those of the magnetic state, whose order, uneven filling of the orbitals or slight distortion can give a site a gradient or an asymmetry that the structure's symmetry forbids. Where it makes a site's atoms differ, the largest is given. An NQR line leaves out the hyperfine field of that order, which would split it.", "The remaining notes are on the crystal's structure and ground state.", "The magnetic orders were compared without spin–orbit coupling, which is strong on Rh, and can change which is lowest."], "caution": "Some of these results are doubtful; see the notes after them.", "values": {"sites": {"La": {"Vzz_1e21_V_per_m2": 2.84, "asymmetry": 0.86, "isotope": "139La", "quadrupole_coupling_size_MHz": 14.2, "highest_NQR_line_MHz": 2.79}, "Rh1": {"Vzz_1e21_V_per_m2": -3.77, "asymmetry": 0.0}, "Rh2": {"Vzz_1e21_V_per_m2": -3.93, "asymmetry": 0.0}, "Rh3": {"Vzz_1e21_V_per_m2": -1.77, "asymmetry": 0.29}, "Sn": {"Vzz_1e21_V_per_m2": -13.4, "asymmetry": 0.0}, "Sb1": {"Vzz_1e21_V_per_m2": -12.7, "asymmetry": 0.0, "Vzz_axis": "along c", "isotope": "121Sb", "quadrupole_coupling_size_MHz": 167, "highest_NQR_line_MHz": 50.2}, "Sb2": {"Vzz_1e21_V_per_m2": -2.78, "asymmetry": 0.33, "Vzz_axis": "along c (towards a neighbouring Rh)", "isotope": "121Sb", "quadrupole_coupling_size_MHz": 36.4, "highest_NQR_line_MHz": 10.7}}}, "structure": {"cell": {"a": 4.525, "c": 10.608}, "sites": [["La", "2g", 0, 0.5, 0.2482], ["Rh", "1a", 0, 0, 0], ["Rh", "1b", 0.5, 0.5, 0], ["Rh", "2g", 0, 0.5, 0.6261], ["Sn", "1c", 0.5, 0.5, 0.5], ["Sb", "1d", 0, 0, 0.5], ["Sb", "2g", 0, 0.5, 0.8694]], "relaxed_in": "r²SCAN", "starting_structure": "a calculated one from the Alexandria database"}, "ground_state": {"method": "r²SCAN", "program": "dft", "energy_above_hull_meV_per_atom": 0, "magnetic_order": "ferromagnetic", "kind_of_order_is_decided_in_this_method": false}, "notes_on_the_results": {"notes": ["By Löwdin's projections, Sb1's p orbital along the axis of Vzz holds 1.23 electrons, and the two across it 1.06 each on average; Sb2's p orbital along the axis of Vzz holds 1.14 electrons, and the two across it 1.15 each on average. These counts move charge from anions to cations, so they compare only between sites with like neighbours, and to about 0.03 electron. In our tests an imbalance of under 0.2 electron followed the gradient poorly.", "At La, Rh1, Rh2, Rh3 and Sn, a coarser mesh of k-points may change the gradient by up to a quarter, or by 0.04 × 10²¹ V/m² where it is small.", "Where the asymmetry is near 1, Vzz's sign and axis say little.", "The remaining notes are on the crystal's structure and ground state.", "The magnetic order is undecided, since the lowest states are too close to rank with confidence. DFT often gives a metal weak moments that the real one lacks, so this one's may not be real."]}, "run_times": {"this_property": ["r²SCAN single point with electric field gradients, 2 runs (10 atoms, spin-polarised): 58 s (800 k-points) and 1.7 min (1,800 k-points) on 16 vCPUs (AMD EPYC).", "r²SCAN single point (10 atoms, 512 k-points, spin-polarised): 72 s on 16 vCPUs (Intel Xeon).", "Together these used 61 vCPU-minutes."]}}